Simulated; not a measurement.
{"material": "amorphous B₅₈H₃₃Si₉ at 1.526 g/cm³", "family": "covalent amorphous films", "design": {"base": "B", "second": "Si", "second_percent": 9, "third": "H", "third_percent": 33, "fourth": null, "fourth_percent": 0, "packing": 74}, "nominal_atomic_percent": {"B": 58.0, "H": 33.0, "Si": 9.0}, "method": "One cell of this glass, which learned potentials quenched from the melt and DFT then relaxed. One cell's values scatter about the glass's. Springs hindered gas molecules from forming while it was hot, and where there is Si they also hinder any O from bonding to C or H. The density is an input. So fast a quench leaves far more dangling bonds than a real film has, and the composition may really crystallise or unmix. VASP then calculated the cells in r²SCAN+rVV10 at one k-point, without spin. A cell counts as relaxed if no force is over 0.15 eV/Å. A learned potential proposes how the ions follow a strain or a field, and directions in which it slides are pinned. That can leave one cell's modulus a fifth too high. The moduli are Voigt's averages, an upper bound. Neighbours are counted within 0.4 Å of the sum of their covalent radii but not across four-membered rings, and their means are over the atoms other than hydrogen. The mean bond length averages each kind of bond's median, and leaves out bonds to hydrogen. The formation energy is from the elements' crystals and molecules, whose runs had their own cutoff and k-meshes, with no correction. The electrons' responses are plain r²SCAN's. The spectrum is of independent electrons on a finer mesh, with the empty bands raised by HSE06's shift. The index is at 633 nm, from ε∞ in a finite field, with that spectrum's dispersion. A defect's absorption can pull a cell's index below √ε∞.", "check_against_measurements": {"summary": "Against measurements on deposited films, at their measured densities, this method's mean error, and its root-mean-square error in a change, were: Young's modulus 15% high and 31% (9 cases, and 4 with no value); index 31% high and 76% (10 cases, and 7 with no value); dielectric constant κ 4% low and 23% (13 cases, and 1 with no value). Over amorphous materials of all sorts, they were 1% high and 2% for 50 bond lengths, and 1% high and 13% for 53 coordination numbers. The index did no better than predicting no change. No formation energy or thermal conductivity was compared.", "properties": {"Young's modulus": {"bar": "missed, with an error in a change of 31%, against a bar of 22% and 143% for predicting no change", "least_change_taken_as_resolved": "37%"}, "dielectric constant κ": {"bar": "missed, with an error in a change of 23%, against a bar of 15% and 40% for predicting no change", "least_change_taken_as_resolved": "27%"}, "mean bond length": {"bar": "missed, with an error in a change of 2.7% among films, against a bar of 2% and 22% for predicting no change", "least_change_taken_as_resolved": "4%"}, "mean coordination number": {"bar": "missed, with an error in a change of 13% (15% among films), against a bar of 10% and 69% for predicting no change", "least_change_taken_as_resolved": "17%"}}, "failed": {"refractive index": "an error in a change of 76%, against a bar of 3.5% and 18% for predicting no change"}}, "atoms_in_the_cell": {"B": 74, "H": 42, "Si": 11}, "density_g_per_cm3": 1.526, "youngs_modulus_gpa": 67.554, "mean_coordination": 5.776, "mean_bond_length_angstrom": 1.832, "formation_energy_ev_per_atom": 0.081, "pressure_gpa": -0.682, "refractive_index": 2.6, "bulk_modulus_gpa": 39.108, "shear_modulus_gpa": 27.867, "electronic_dielectric_constant": 5.701, "hse06_gap_between_levels_at_gamma_ev": 1.225, "failures": ["It gave no ions' response. The learned potential, which proposes the ions' moves, kept sliding into other minima."], "structure_from_the_learned_potential": {"cubic_cell_side_angstrom": 10.78, "positions_angstrom": {"B": [[1.63, 3.342, 1.078], [2.585, 10.208, 2.77], [3.208, 1.737, 5.433], [0.153, 1.761, 5.779], [7.636, 6.321, 2.508], [9.322, 9.952, 1.672], [4.207, 6.874, 5.65], [1.579, 1.13, 5.086], [7.952, 7.939, 0.146], [3.933, 8.381, 4.774], [2.838, 7.887, 8.006], [0.792, 3.688, 10.38], [2.663, 0.048, 5.89], [7.074, 5.566, 0.988], [10.394, 3.184, 4.747], [2.059, 4.774, 0.183], [4.206, 0.059, 2.669], [10.296, 8.426, 1.541], [3.309, 3.923, 1.156], [4.198, 9.26, 3.336], [2.561, 9.421, 7.12], [9.185, 1.416, 8.278], [2.417, 9.006, 5.37], [8.111, 0.768, 5.636], [5.164, 1.748, 10.301], [1.952, 4.37, 9.259], [4.233, 8.944, 7.636], [0.294, 3.507, 6.313], [7.562, 8.018, 2.252], [8.023, 9.551, 2.844], [4.385, 0.449, 5.429], [9.812, 4.572, 5.659], [5.104, 8.281, 6.185], [8.79, 0.124, 7.131], [9.781, 0.367, 5.676], [1.22, 2.774, 8.963], [9.295, 8.981, 0.166], [3.988, 9.608, 6.02], [3.455, 1.193, 10.496], [7.705, 2.477, 5.634], [9.829, 4.163, 7.345], [6.185, 6.913, 1.673], [7.774, 9.338, 1.121], [3.076, 3.152, 8.496], [2.82, 6.642, 6.76], [7.761, 1.61, 7.195], [2.944, 1.235, 2.527], [2.865, 2.168, 1.128], [9.237, 1.795, 4.59], [9.616, 7.115, 0.495], [2.558, 7.28, 5.154], [4.266, 2.85, 0.315], [8.667, 3.049, 7.974], [8.703, 3.576, 4.756], [9.555, 8.823, 3.039], [5.16, 10.629, 4.031], [8.803, 5.663, 1.319], [8.306, 4.06, 6.431], [6.536, 6.881, 10.664], [2.38, 1.473, 9.073], [4.38, 7.205, 7.388], [8.17, 6.233, 10.552], [10.453, 0.778, 7.248], [10.616, 2.557, 7.822], [4.222, 1.502, 3.852], [1.487, 0.733, 3.32], [1.683, 7.963, 6.579], [2.439, 2.111, 3.927], [4.754, 3.199, 9.415], [1.415, 1.96, 10.638], [4.09, 1.69, 8.913], [9.371, 7.038, 2.346], [1.677, 10.219, 4.433], [3.579, 4.363, 10.121]], "H": [[0.698, 8.367, 1.484], [10.515, 6.759, 10.581], [4.601, 0.985, 8.047], [9.395, 4.645, 1.437], [8.432, 5.831, 9.471], [5.031, 6.47, 8.052], [6.518, 2.616, 5.271], [6.276, 8.464, 6.011], [4.239, 5.332, 9.928], [5.683, 3.786, 8.941], [9.142, 1.461, 3.444], [8.094, 3.486, 8.921], [1.822, 5.89, 0.509], [1.415, 3.916, 6.35], [8.138, 3.974, 3.795], [9.718, 9.465, 9.946], [0.788, 3.389, 2.027], [5.386, 0.71, 6.207], [5.081, 6.496, 2.208], [2.44, 7.722, 9.12], [6.578, 4.487, 0.93], [6.231, 1.224, 10.271], [10.014, 6.487, 3.202], [5.849, 6.609, 9.735], [0.452, 0.912, 2.762], [0.484, 7.891, 6.669], [2.076, 9.593, 1.876], [10.037, 5.042, 8.12], [5.002, 2.385, 3.691], [1.653, 5.282, 8.583], [9.082, 1.147, 9.433], [10.071, 5.678, 5.295], [10.433, 3.993, 10.448], [2.43, 5.556, 6.972], [8.481, 9.818, 7.503], [7.429, 5.867, 3.584], [4.818, 9.566, 8.473], [9.776, 0.258, 1.557], [0.663, 1.099, 0.19], [4.595, 8.576, 2.441], [7.392, 4.808, 6.627], [5.003, 0.268, 1.642]], "Si": [[4.315, 5.015, 4.953], [2.156, 5.843, 3.792], [7.085, 10.573, 4.192], [1.224, 3.687, 3.668], [3.823, 3.297, 6.55], [1.491, 0.179, 7.848], [10.56, 9.674, 4.528], [4.03, 10.234, 0.579], [5.822, 2.067, 6.99], [3.966, 5.109, 2.674], [5.985, 8.707, 0.606]]}}, "structure_relaxed_by_dft": {"cubic_cell_side_angstrom": 10.78, "positions_angstrom": {"B": [[1.729, 3.307, 1.067], [2.489, 10.253, 2.714], [3.238, 1.723, 5.425], [0.109, 1.818, 5.743], [7.483, 6.412, 2.521], [9.265, 9.915, 1.774], [4.232, 6.858, 5.626], [1.566, 1.157, 5.114], [7.944, 7.95, 0.124], [3.985, 8.403, 4.77], [2.875, 7.936, 7.977], [0.867, 3.676, 10.398], [2.647, 0.026, 5.838], [7.013, 5.576, 0.995], [10.409, 3.273, 4.754], [2.182, 4.728, 0.145], [4.163, 10.768, 2.754], [10.247, 8.384, 1.659], [3.402, 3.839, 1.097], [3.958, 9.156, 3.201], [2.598, 9.454, 7.082], [9.161, 1.428, 8.257], [2.444, 9.028, 5.35], [8.028, 0.831, 5.611], [5.519, 1.631, 10.417], [2.011, 4.346, 9.242], [4.305, 8.967, 7.585], [0.292, 3.529, 6.333], [7.189, 8.1, 2.148], [7.9, 9.46, 2.86], [4.419, 0.478, 5.474], [9.85, 4.634, 5.703], [5.159, 8.25, 6.17], [8.76, 0.147, 7.082], [9.731, 0.446, 5.622], [1.211, 2.792, 8.929], [9.324, 8.951, 0.283], [4.034, 9.63, 5.97], [3.13, 1.078, 10.473], [7.68, 2.57, 5.645], [9.829, 4.182, 7.382], [6.064, 6.924, 1.555], [7.738, 9.338, 1.092], [3.071, 3.135, 8.455], [2.842, 6.671, 6.745], [7.706, 1.62, 7.211], [2.973, 1.194, 2.562], [2.962, 2.086, 1.122], [9.187, 1.901, 4.608], [9.601, 7.109, 0.587], [2.585, 7.29, 5.125], [4.362, 2.671, 0.272], [8.617, 3.073, 7.957], [8.713, 3.679, 4.781], [9.477, 8.808, 3.133], [5.002, 10.216, 4.202], [8.71, 5.73, 1.433], [8.322, 4.133, 6.455], [6.542, 6.865, 10.559], [2.319, 1.445, 9.025], [4.403, 7.216, 7.367], [8.187, 6.221, 10.614], [10.411, 0.805, 7.193], [10.601, 2.567, 7.806], [4.225, 1.402, 3.898], [1.474, 0.766, 3.346], [1.712, 7.991, 6.543], [2.447, 2.128, 3.945], [4.83, 3.016, 9.383], [1.431, 1.908, 10.603], [4.083, 1.6, 8.915], [9.303, 7.06, 2.512], [1.674, 10.212, 4.397], [3.707, 4.26, 10.076]], "H": [[0.652, 8.315, 1.648], [10.514, 6.721, 10.706], [4.447, 0.778, 8.087], [9.284, 4.699, 1.6], [8.515, 5.707, 9.599], [5.053, 6.5, 8.045], [6.549, 2.75, 5.253], [6.335, 8.417, 6.021], [4.372, 5.228, 9.898], [5.775, 3.603, 8.874], [9.09, 1.581, 3.46], [8.048, 3.492, 8.923], [2.005, 5.851, 0.496], [1.43, 3.904, 6.392], [8.152, 4.131, 3.841], [9.799, 9.456, 10.09], [0.909, 3.403, 2.025], [5.343, 0.748, 6.259], [4.914, 6.497, 2.037], [2.485, 7.801, 9.091], [6.525, 4.487, 0.928], [6.636, 1.643, 9.992], [9.911, 6.441, 3.34], [5.983, 6.522, 9.579], [0.434, 0.979, 2.807], [0.525, 7.915, 6.664], [2.007, 9.734, 1.76], [10.041, 5.036, 8.183], [5.138, 2.145, 3.697], [1.722, 5.289, 8.596], [9.077, 1.124, 9.406], [10.125, 5.746, 5.385], [10.509, 3.999, 10.506], [2.454, 5.58, 6.956], [8.487, 9.825, 7.442], [7.181, 5.986, 3.591], [4.905, 9.561, 8.43], [9.691, 0.238, 1.696], [0.586, 1.132, 0.149], [4.161, 8.404, 2.305], [7.431, 4.904, 6.671], [5.017, 0.116, 1.804]], "Si": [[4.336, 4.999, 4.888], [2.213, 5.881, 3.705], [7.0, 10.428, 4.256], [1.273, 3.745, 3.705], [3.848, 3.292, 6.517], [1.459, 0.189, 7.765], [10.506, 9.807, 4.432], [4.606, 10.671, 0.213], [5.724, 2.154, 7.402], [4.051, 5.055, 2.62], [6.001, 8.734, 0.424]]}}, "run_times": ["melt and quenches on learned NEPs in LAMMPS, and an anneal on PET-MAD-S 1.6, 6 runs (127 to 132 atoms): 6,741 to 9,140 s each on 4 vCPUs (AMD EPYC).", "r²SCAN+rVV10 relaxation in VASP, 5 runs (127 to 132 atoms): 576 to 1,699 s each on 16 vCPUs (AMD EPYC, Intel Xeon).", "r²SCAN response to a field in VASP, 2 runs (127 to 130 atoms): 792 to 931 s each on 16 vCPUs (AMD EPYC).", "r²SCAN+rVV10 force constants in VASP, with no result: 570 s on 16 vCPUs (AMD EPYC).", "r²SCAN+rVV10 elastic constants in VASP, 5 runs (127 to 132 atoms): 668 to 1,396 s each on 16 vCPUs (AMD EPYC, Intel Xeon).", "HSE06 levels in VASP, 3 runs (127 to 132 atoms): 59 to 90 s each on 16 vCPUs (AMD EPYC).", "r²SCAN optical spectrum in VASP, 3 runs (127 to 132 atoms): 231 to 292 s each on 16 vCPUs (AMD EPYC).", "r²SCAN response to a field in VASP (again, by damped steps, as the Born charges had missed their sum rule) (130 atoms): 2,049 s on 16 vCPUs (AMD EPYC).", "r²SCAN+rVV10 force constants in VASP (130 atoms): 1,176 s on 16 vCPUs (Intel Xeon).", "r²SCAN response to a field in VASP, with no result: 66 s on 16 vCPUs (AMD EPYC)."]}